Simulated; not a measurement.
{"formula": "TiPdAuGa", "space_group": "F-43m", "property": "optical response and colour of a metal", "method": {"name": "r²SCAN", "program": "dft", "known_error": "In our tests on 21 metals, its reflectance near 633 nm missed the measured one by 4 percentage points in the median, but by 19 to 28 in copper, TiN and AuAl₂, and in an earlier test by 38 in VN."}, "notes": ["The spectrum is that of independent particles, without local fields or spin–orbit coupling. The free electrons' damping isn't calculated, but taken as 0.1 eV. The transitions between bands are smeared by 0.1 eV, and their lifetimes, which would smooth peaks and dips, are left out.", "A reflectance is a flat surface's at normal incidence, and the colour is that of its mirror reflection in daylight. They and ε are means over polarisations. The film is free-standing and has that mean ε, and the sunlight is AM1.5G. The sphere is far smaller than the wavelength, and a value for a range is a mean over photon energy. The dip is the lowest clear local minimum from 390 to 750 nm, and its place is only rough.", "r²SCAN puts the filled d bands of Au too high, so any transitions from them begin too low, in a true metal by some tenths of an eV.", "The lowest plasmon is taken as the first energy at which ε₁ rises through zero with an ε₂ under 2, or under 5 if that zero is sharp. The strongest peak of energy loss can lie far higher. Over 8 eV ε₁ often grazes zero, so the plasmon can be many eV wide, and another zero could have counted. Its energy hasn't been tested against measurement."], "structure": {"cell": {"a": 6.313}, "sites": [["Ti", "4a", 0, 0, 0], ["Pd", "4c", 0.25, 0.25, 0.25], ["Au", "4d", 0.75, 0.75, 0.75], ["Ga", "4b", 0.5, 0.5, 0.5]], "relaxed_in": "r²SCAN", "starting_structure": "a calculated one from the Alexandria database"}, "values": {"unscreened_plasma_energy_of_free_electrons_eV": 4.53, "lowest_plasmon_eV": 13.15, "interband_onset_eV": null, "reflectance_percent": {"450 nm": 48, "550 nm": 49, "633 nm": 41, "650 nm": 41}, "permittivity_at_633_nm": {"ε1": 8.4, "ε2": 13}, "dip_in_reflectance": {"wavelength_nm": 630, "reflectance_percent": 41}, "interband_ε2": {"0.5 eV": 22, "0.75 eV": 35, "1 eV": 35, "1.25 eV": 20, "1.5 eV": 14, "2 eV": 13, "3 eV": 16, "5 eV": 9.2}, "colour_CIELAB": {"L*": 75, "a*": -9, "b*": -3, "C*": 9}, "sunlight_absorbed_by_an_opaque_piece_percent": 47, "daylight_through_a_10_nm_film_percent": 23, "absorption_of_a_small_sphere_in_water_um2_per_um3": {"400 to 700 nm": 12, "700 to 1350 nm": 7.3}, "mean_interband_ε2_from_800_to_2500_nm": 26}, "ground_state": {"method": "r²SCAN", "program": "dft", "energy_above_hull_meV_per_atom": 100, "magnetic_order": "none"}, "notes_on_the_results": {"notes": ["The mean ε₁ first rises through zero at 1.50 eV, but with an ε₂ of 15 that is too damped to count as a plasmon. The lowest zero that is sharp, or has little loss, is the plasmon at 13.15 eV.", "Up to 8 eV, the mean ε₂ of the transitions between bands has local peaks of 37 at 0.9 eV, 27 at 2.4 eV, 16 at 4.2 eV and 9.7 at 6.4 eV. It is already over 1 at 0.3 eV, the lowest energy that is looked at, so no onset is given. A clear window, in which it stays under 1 just above the plasmon, is looked for only where the plasmon lies under 5 eV.", "Between 0.5 and 5 eV, a small sphere of it in water absorbs with its most prominent peak at 1.57 eV, where its cross-section for each volume is 11 μm² per μm³ and ε is 1.6 + 14i. By 5 eV that cross-section has risen further, to 58. The sphere's plasmon needs ε₁ near −3.5 and a small ε₂."]}, "run_times": {"this_property": ["r²SCAN single point with independent-particle optics (4 atoms, 1,024 k-points, 62 bands, k·p interpolation between the k-points): 22 s on 4 vCPUs (AMD EPYC)."]}}